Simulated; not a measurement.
{"formula": "ZrTaSi2As2", "space_group": "P4mm", "property": "electric field gradients and quadrupole couplings", "method": {"name": "r²SCAN", "program": "dft", "known_error": "In our tests on 74 crystals, 83 quadrupole couplings of various elements lay typically 10% from the measured ones, and within 25% four times in five, though small ones can be far off."}, "notes": ["The gradients are for atoms at rest. Vzz is the tensor's principal value of largest size. A coupling is the size of eQVzz/h, for the isotope's tabulated quadrupole moment Q (Stone, IAEA, INDC(NDS)-0833, 2021). A site's number counts its element's sites in the structure's order.", "Spin–orbit coupling is left out, which can move the gradients at and beside Ta. In our tests it moved some heavy elements' by next to nothing, and Bi's in Bi₂Se₃ by over half."], "caution": "Some of these results are doubtful; see the notes after them.", "values": {"sites": {"Zr": {"Vzz_1e21_V_per_m2": 0.53, "asymmetry": 0.0, "isotope": "91Zr", "quadrupole_coupling_size_MHz": 2.25, "highest_NQR_line_MHz": 0.674}, "Ta": {"Vzz_1e21_V_per_m2": -12.8, "asymmetry": 0.0, "isotope": "181Ta", "quadrupole_coupling_size_MHz": 983, "highest_NQR_line_MHz": 211}, "Si": {"Vzz_1e21_V_per_m2": -4.95, "asymmetry": 0.06}, "As1": {"Vzz_1e21_V_per_m2": -2.19, "asymmetry": 0.0, "Vzz_axis": "along c (towards a neighbouring Zr)", "isotope": "75As", "quadrupole_coupling_size_MHz": 16.5, "highest_NQR_line_MHz": 8.24}, "As2": {"Vzz_1e21_V_per_m2": 7.64, "asymmetry": 0.0, "Vzz_axis": "along c (towards a neighbouring Ta)", "isotope": "75As", "quadrupole_coupling_size_MHz": 57.4, "highest_NQR_line_MHz": 28.7}}}, "structure": {"cell": {"a": 3.548, "c": 8.125}, "sites": [["Zr", "1a", 0, 0, 0], ["Ta", "1b", 0.5, 0.5, 0.4815], ["Si", "2c", 0.5, 0, 0.7304], ["As", "1a", 0, 0, 0.3549], ["As", "1b", 0.5, 0.5, 0.1344]], "relaxed_in": "r²SCAN", "starting_structure": "a calculated one from the Open Quantum Materials Database"}, "ground_state": {"method": "r²SCAN", "program": "dft", "energy_above_hull_meV_per_atom": 31, "magnetic_order": "none"}, "notes_on_the_results": {"notes": ["By Löwdin's projections, As1's p orbital along the axis of Vzz holds 1.20 electrons, and the two across it 1.17 each on average; As2's p orbital along the axis of Vzz holds 1.17 electrons, and the two across it 1.22 each on average. These counts move charge from anions to cations, so they compare only between sites with like neighbours, and to about 0.03 electron. In our tests an imbalance of under 0.2 electron followed the gradient poorly.", "At Zr, Ta and Si, a coarser mesh of k-points may change the gradient by up to a quarter, or by 0.04 × 10²¹ V/m² where it is small."]}, "run_times": {"this_property": ["r²SCAN single point with electric field gradients (6 atoms, 3,584 k-points): 14 s on 16 vCPUs (AMD EPYC).", "r²SCAN single point with electric field gradients (6 atoms, 1,800 k-points): 21 s on 4 vCPUs (AMD EPYC).", "r²SCAN single point (6 atoms, 800 k-points): 20 s on 4 vCPUs (AMD EPYC).", "Together these used 6.5 vCPU-minutes."]}}